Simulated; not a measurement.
{"formula": "TiCoSb", "space_group": "F-43m", "property": "relaxed structure and ground state", "method": {"name": "HSEsol", "program": "dft", "in_general": "The crystal is relaxed with density functional theory in a plane-wave PAW code, using HSEsol, a hybrid of PBEsol with a quarter of exact exchange at short range, with spin. DFT starts from a learned potential's guess (PET-MAD or PET-OMat) where that lies near the starting structure, and from the starting structure too where the guess goes far. A few collinear magnetic orders are tried wherever a moment survives, and the relaxation keeps the starting symmetry unless such an order lowers it. All this is at 0 K, for perfectly ordered crystals, without zero-point energy, spin–orbit coupling, a Hubbard U or long-range dispersion forces. Here r²SCAN relaxes each crystal first and searches its magnetic orders. HSEsol then relaxes it again on a coarser k-mesh, and its energy is corrected to the usual mesh by the change that r²SCAN shows between the two. In HSE06, where we tested it, that leaves an error of about 2 meV per atom in an insulator, and up to 20 in a metal. Where both functionals give a crystal no moments and a gap of over 0.15 eV, and r²SCAN shows that the coarser mesh displaces its structure, that is corrected in the same way.", "caveats": ["The hcp Co that was compared keeps the crystal's symmetry. In our tests in HSE06, a state of its d orbitals with lower symmetry lay up to 0.11 eV per atom below that, though still above fcc Co.", "HSEsol keeps HSE06's screening length, which HSE06's authors chose partly by its agreement with 13 solids' measured band gaps, and this crystal may have been among them."]}, "notes": ["The hcp Co that was compared keeps the crystal's symmetry. In our tests in HSE06, a state of its d orbitals with lower symmetry lay up to 0.11 eV per atom below that, though still above fcc Co."], "structure": {"cell": {"a": 5.768}, "sites": [["Ti", "4a", 0, 0, 0], ["Co", "4c", 0.25, 0.25, 0.25], ["Sb", "4b", 0.5, 0.5, 0.5]], "relaxed_in": "HSEsol", "starting_structure": "a calculated one from the Materials Project", "before_relaxation": {"space_group": "F-43m", "cell": {"a": 5.857}, "sites": [["Ti", "4a", 0, 0, 0], ["Co", "4c", 0.25, 0.25, 0.25], ["Sb", "4b", 0.5, 0.5, 0.5]]}}, "values": {"volume_Å3_per_atom": 16.0, "density_g_per_cm3": 7.91, "formation_energy_eV_per_atom": -0.625, "band_gap_eV": 1.48, "least_direct_gap_eV": 2.51, "magnetic_order": "none"}, "notes_on_the_results": {"notes": ["Relaxed TiCoSb: space group F-43m, 3 atoms in the primitive cell, 16.00 Å³ per atom, 7.91 g/cm³", "Neighbours: Ti has 4 Co at 2.50 Å and 6 Sb at 2.88 Å. Co has 4 Ti at 2.50 Å and 4 Sb at 2.50 Å. Sb has 4 Co at 2.50 Å and 6 Ti at 2.88 Å.", "Formation energy: −0.625 eV per atom, from ω-Ti (space group P6/mmm, ferrimagnetic in the lowest state that our search found in HSEsol, unlike the real metal; HSEsol puts this form 27 meV per atom lower than hcp Ti), ferromagnetic fcc Co (space group Fm-3m; HSEsol puts this form 172 meV per atom lower than hcp Co) and rhombohedral Sb (space group R-3m).", "Magnetism: no moments. No lower state with moments came from a search in r²SCAN, or from a start with high spins in HSEsol.", "r²SCAN had relaxed the crystal to 16.71 Å³ per atom.", "Band gap (HSEsol): 1.48 eV, indirect, from Γ to X. The least direct gap is 2.51 eV, at a point near k = (0.22, 0.22, 0). On this structure r²SCAN's gap is 1.26 eV, and its least direct gap is 2.04 eV. Here k is in the reciprocal axes of the conventional cell."]}, "run_times": {"this_calculation": ["r²SCAN single point, 6 runs (3 atoms): from 3 s (5×5×5 k-mesh) to 6 s (6×6×6 k-mesh, spin-polarised) on 4 vCPUs, summing to 26 s.", "r²SCAN relaxation (3 atoms, 6×6×6 k-mesh, 4 steps): 5 s on 4 vCPUs (AMD EPYC 9R45).", "HSEsol single point, 3 runs (3 atoms, 5×5×5 k-mesh): from 18 s to 1.7 min (spin-polarised) on 16 vCPUs, summing to 3.1 min.", "HSEsol relaxation, 3 runs (3 atoms, 5×5×5 k-mesh, 5 steps): from 23 s to 2.8 min (spin-polarised) on 16 vCPUs, summing to 5.5 min.", "r²SCAN single point with band energies, 2 runs (3 atoms, 6×6×6 k-mesh): 4 s (bands at 12 k-points) and 6 s (bands at 51 k-points) on 4 vCPUs.", "HSEsol single point with band energies (3 atoms, 7×7×7 k-mesh, bands at 7 k-points): 40 s on 16 vCPUs (Intel Xeon).", "Together these used 2.5 vCPU-hours."]}}